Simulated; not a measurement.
{"formula": "HoSeF", "space_group": "Pnma", "property": "band gap", "method": {"name": "HSE06, without phonons or spin–orbit coupling", "program": "our DFT code", "known_error": "In our tests on six semiconductors with 4f electrons in the core, HSE06's gap was narrower than the measured one, mostly an edge of absorption, by 0.35 eV on average and by up to 0.6."}, "notes": ["Real 4f levels can lie within the gap, and absorb light below it.", "The remaining notes are on the crystal's structure and ground state.", "Ho is calculated as trivalent, with its 4f electrons held in the core, so their moment and levels are left out. Its PAW file is pslibrary's, regenerated with an added f projector that was set by agreement with VASP."], "caution": "The crystal's structure or ground state is in some doubt; see the notes after the results.", "values": {"band_gap_eV": 2.88, "gap_type": "direct", "valence_top_at": "Γ", "conduction_bottom_at": "Γ", "least_direct_gap_eV": 2.88}, "structure": {"cell": {"a": 9.931, "b": 4.043, "c": 18.713}, "sites": [["Ho", "4c", 0.0752, 0.25, 0.0808], ["Ho", "4c", 0.0913, 0.25, 0.4163], ["Ho", "4c", 0.2581, 0.25, 0.7382], ["Se", "4c", 0.3344, 0.25, 0.0143], ["Se", "4c", 0.3351, 0.25, 0.3396], ["Se", "4c", 0.4965, 0.25, 0.8213], ["F", "4c", 0.1864, 0.25, 0.195], ["F", "4c", 0.3514, 0.25, 0.6287], ["F", "4c", 0.507, 0.25, 0.5338]], "relaxed_in": "r²SCAN", "starting_structure": "a calculated one from the Materials Project"}, "ground_state": {"method": "r²SCAN", "program": "our DFT code", "energy_above_hull_meV_per_atom": 20, "band_gap_eV": 2.43, "magnetic_order_without_4f_moments": "none"}, "notes_on_the_results": {"notes": ["The remaining notes are on the crystal's structure and ground state.", "The crystal lies 20 meV per atom above another structure of this formula, one from the Materials Project in space group Pnma too but with its atoms arranged differently."]}, "run_times": {"this_property": ["Our DFT code, HSE06 single point with band energies (36 atoms, 18 k-points, bands at 7 k-points): 15 min on 32 vCPUs (Intel Xeon)."]}}